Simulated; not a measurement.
{"formula": "Mg14HfCu", "space_group": "Amm2", "property": "relaxed structure and formation energy", "method": {"name": "r²SCAN", "program": "dft", "known_error": "On alloys and other crystals with few anions or none in our tests, it missed measured formation enthalpies by 0.05 eV per atom and volumes by 1.5% on average. Its competing phases and elements may have used any of our builds. Put on one zero, their energies agreed within 0.13 meV per atom in nine of ten, but about one magnetic run in fifty ended in another state."}, "notes": ["A learned potential took the relaxation's first steps, and DFT finished it. No distortion of lower symmetry was looked for, except any that an order of spins or orbitals brings, so the crystal may be unstable against one.", "The values with spin–orbit coupling rest on a further run, with no atom moved. All the others leave it out.", "The hull is built from a list of measured and predicted phases of these elements, in the same method. Most of those were relaxed by a learned potential and then loosely by DFT, which in a few left the potential's cell as it was.", "In our tests the cohesive energies of 22 transition metals missed by 0.4 eV per atom on average, and a compound carries its elements' errors in proportion.", "The states at the Fermi level are averaged over about 0.1 eV.", "A label such as Mg1 counts that element's sites, in the structure's order.", "The formation energy is relative to hcp Mg, hcp Hf and fcc Cu.", "The relaxed crystal is itself among the listed phases, one from the Materials Project."], "caution": "Some of these results are doubtful; see the notes after them.", "values": {"formation_energy_eV_per_atom": 0.062, "energy_above_hull_meV_per_atom": 85, "cohesive_energy_eV_per_atom": 2.08, "band_gap_eV": 0.0, "states_at_fermi_level_per_eV_per_atom": 0.39, "unenhanced_sommerfeld_coefficient_mJ_per_K2_per_mol_of_atoms": 0.93, "density_g_per_cm3": 2.83, "volume_Å3_per_atom": 21.39, "magnetic_order": "none", "formation_energy_with_spin_orbit_eV_per_atom": 0.062, "band_gap_with_spin_orbit_eV": 0.0, "states_at_fermi_level_with_spin_orbit_per_eV_per_atom": 0.39, "dimensions_of_bonding": 3, "is_polar": true, "nearest_neighbours_Å": {"Mg–Cu": 2.88, "Mg–Mg": 2.94, "Mg–Hf": 3.03}, "neighbours": {"Mg1 and Mg5": "12 Mg at 3.01 to 3.34 Å [anticuboctahedron]", "Mg2": "12 Mg (4 at 3.07, 6 at 3.15 and 2 at 3.20 Å) [anticuboctahedron]", "Mg3": "1 Hf at 3.03 Å and 11 Mg at 3.07 to 3.20 Å [anticuboctahedron]", "Mg4": "1 Cu at 2.89 Å and 11 Mg at 3.02 to 3.34 Å [anticuboctahedron]", "Mg6": "2 Cu at 2.88 and 3.47 Å, 8 Mg at 2.94 to 3.20 Å and 2 Hf at 3.16 and 3.20 Å [anticuboctahedron]", "Mg7": "10 Mg at 2.95 to 3.31 Å, 1 Cu at 2.98 Å and 1 Hf at 3.06 Å [anticuboctahedron]", "Hf": "10 Mg at 3.03 to 3.20 Å and 2 Cu at 3.09 Å [anticuboctahedron]", "Cu": "10 Mg (8 at 2.88 to 2.98 and 2 at 3.47 Å) and 2 Hf at 3.09 Å [anticuboctahedron]"}, "lowest_mixture_of_other_formulas": [{"formula": "Mg", "share_of_atoms": 0.812}, {"formula": "Hf2Cu", "space_group": "I4/mmm", "share_of_atoms": 0.094, "formation_energy_eV_per_atom": -0.153, "structure_is_from": "the Materials Project"}, {"formula": "Mg2Cu", "space_group": "Fddd", "share_of_atoms": 0.094, "formation_energy_eV_per_atom": -0.095, "structure_is_from": "the Materials Project"}], "energy_above_that_mixture_meV_per_atom": 85}, "structure": {"cell": {"a": 10.019, "b": 6.148, "c": 11.113}, "sites": [["Mg", "2a", 0, 0, 0], ["Mg", "2a", 0, 0, 0.4979], ["Mg", "4c", 0.2474, 0, 0.6615], ["Mg", "4c", 0.2769, 0, 0.1499], ["Mg", "4d", 0, 0.2452, 0.2488], ["Mg", "4e", 0.5, 0.2394, 0.7625], ["Mg", "8f", 0.258, 0.2489, 0.4139], ["Hf", "2b", 0.5, 0, 0.5114], ["Cu", "2b", 0.5, 0, 0.9857]], "relaxed_in": "r²SCAN", "before_relaxation": {"source": "a calculated one from the Alexandria database", "space_group": "Amm2", "cell": {"a": 10.064, "b": 6.227, "c": 11.074}, "sites": [["Mg", "2a", 0, 0, 0], ["Mg", "2a", 0, 0, 0.498], ["Mg", "4c", 0.2489, 0, 0.6627], ["Mg", "4c", 0.2758, 0, 0.1538], ["Mg", "4d", 0, 0.2455, 0.2488], ["Mg", "4e", 0.5, 0.2394, 0.7605], ["Mg", "8f", 0.2593, 0.2496, 0.4161], ["Hf", "2b", 0.5, 0, 0.5092], ["Cu", "2b", 0.5, 0, 0.9895]]}}, "notes_on_the_results": {"notes": ["Learned potentials relaxed some other structures of this formula and put them higher, and DFT didn't calculate them, so one may still be lower. The nearest is in space group P-6m2, and is estimated to lie about 5 meV per atom higher.", "No lower state came from starting with parallel or opposed spins."]}, "run_times": {"relaxation_and_ground_state": ["The learned potential PET-MAD, first guess at the structure, which DFT may not use (16 atoms): 13 s on 4 vCPUs (AMD EPYC).", "r²SCAN single point, 4 runs (16 atoms): from 16 s (108 k-points, light settings) to 46 s (32 k-points, spin-polarised) on 4 vCPUs, summing to 1.8 min.", "r²SCAN single point, 8 runs: from 20 s (32 atoms, 48 k-points, spin-polarised, light settings) to 2.7 min (32 atoms, 72 k-points, spin-polarised, light settings) on 16 vCPUs, summing to 7.3 min.", "r²SCAN relaxation, 2 runs (16 atoms): 39 s (120 k-points, 6 steps) and 51 s (847 k-points, 4 steps) on 16 vCPUs (Intel Xeon).", "r²SCAN single point with band energies (16 atoms, 128 k-points, bands at 134 k-points): 21 s on 16 vCPUs (AMD EPYC).", "r²SCAN single point with density of states (16 atoms, 75 k-points, 600-point k-mesh for the density of states): 12 s on 16 vCPUs (AMD EPYC).", "r²SCAN+SOC single point with density of states (16 atoms, 75 k-points, 600-point k-mesh for the density of states): 2.0 min on 16 vCPUs (Intel Xeon).", "Together these used 3.2 vCPU-hours."]}}